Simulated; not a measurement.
{"film": "amorphous In–Ga–Zn oxide (In:Ga:Zn = 2:1:1)", "defect": "one added O", "series": "Added O atoms in amorphous In–Ga–Zn oxide (In:Ga:Zn = 2:1:1), from site to site", "method": "Plane-wave PAW DFT in our DFT code, at the one k-point (¼, ¼, ¼) and at the film's own fixed lattice. r²SCAN found the structures, with the middle of a smooth cutoff at 330 eV in the searches and then at 540 eV. HSE06, DD-PBE0 and HISS are single points at those structures, at 510 eV. DD-PBE0 has 1/ε∞ = 0.267 of exact exchange, by the film's calculated ε∞, and HISS is a double range-separated hybrid. An even number of electrons was relaxed without spin, and then tested for a lower magnetic state in r²SCAN, but in the hybrids only at a peroxide's saddles with a narrow gap. \"HSE06, relaxed\" is no single point, but has each structure converged again in HSE06. At each charge DFT relaxed starting structures about the site. Where a first round of those gave a form of the wanted sort, with an even number of electrons, a learned potential proposed more. The lowest form of that sort was taken, which needn't be the lowest in the cell. Where hops were searched, it then settled, step by step, into any lower minimum that it reaches with its charge kept, either over less than 0.2 eV or, if that minimum is no hop away, by a way no higher than its lowest hop. The film wasn't annealed about it. At −2 the added O is an oxide ion like the rest, and is taken to be the one that is left over when all O are matched to the perfect film's sites by the least movement. At 0 two O are bonded, as a peroxide. The first starts lay within about 3.5 Å of the chosen O, and were followed wherever they relaxed to. The charge −1, which has one hole within 4.2 Å of the added O, was searched from their forms. A single hole counts as trapped if two atoms have at least 0.45 of its spin in r²SCAN, by Hirshfeld's moments. r²SCAN tends to spread a hole, and to distort the film too little about it. It may find none where a hybrid would, and the hybrids' single points may bind one too weakly. That, or a missed form, would make the correlation energy U too low. So a hole was also relaxed in HSE06 directly, with the metals pushed back from one O near the defect, and the spin set there. It began from r²SCAN's lowest minimum, or from the form with no hole, and r²SCAN's starts may include its result. In \"HSE06, relaxed\", levels and comparisons between sites take the lower of the two forms, unless that hole went over 4.2 Å away. Where it's over 0.1 eV the lower, those comparisons leave out the other methods' values that involve this charge, as a film's means always do. They leave out those values in every method where HSE06's hole didn't stay at the defect, and r²SCAN's lies over 0.2 eV above one that spread or went elsewhere. A formation energy has the Fermi level at the same method's conduction edge, counts O from ½O₂ at rest, and has Kumagai and Oba's correction for a charge's images. A level (q/q′) is the Fermi level at which those charges' lowest forms tie. Unless they say otherwise, levels are counted from the same method's conduction edge in the perfect cell, with its atoms at rest, so a positive one is in the band. The valence edge is that cell's highest filled level, and a level under it means that the holes would rather be in the band. Two charges' forms may lie at different places, and what is calculated from both then includes the energy of that move. The edges are from a 2×2×2 mesh through Γ. Electrons that spread over more than a quarter of the atoms are the band's, and give no value. Atoms' charges and spins, lengths and harmonic wavenumbers are r²SCAN's, the last with all but the defect's own atoms held. A free energy adds the ideal gases, those atoms' modes and an O₂'s spin states, less the chosen O's three modes for each O of the film that those atoms include or replace, and no other change in the film's vibrations or edges. To see whether the glass itself had relaxed, each of r²SCAN's forms was undone and relaxed, which can miss a gain. A form one hop away wasn't, and may include one. It's the end of a hop that was recorded, and others may end lower. In, Ga and Zn count as bonded to O, F or N within 2.65, 2.35 and 2.5 Å, and to Cl within 0.35 more. Two anions are bonded within 2.1 Å, or 2.3 with Cl. A metal's count of O leaves out an added O₂. Its bond to O is broken or made if it passes that length by 0.15 Å on both sides. Coordinates are in Å from the middle of the defect's anions, or from the O that has most of a lone hole, as are a form's distances to the chosen site and to other forms. The film's change leaves out any atom that is added or taken out, with its bonds.", "film's_making": "The film is modelled by 8 cubic, periodic and stoichiometric cells of 171 atoms, with no surface and no hydrogen of their own. A learned potential cooled each from a melt, at 10 K/ps from 1,900 to 700 K, at no pressure. r²SCAN relaxed the cells to zero pressure, though a cube keeps a shear stress of about 1 GPa, and aged them: it put a vacancy (neutral, and +2) or a proton at each O, or a hydride beside each metal atom, relaxed, undid that and relaxed again, and kept any form that was over 0.04 eV lower with no O–O or metal–metal bond. A wider search can still find lower ones. A sputtered or ALD film isn't made so, and its structure may differ.", "known_errors": "At 30 sites of ten such defects in three compositions, r²SCAN's search was repeated with up to twice the starts and other random shakes. Of their 55 forms, 51 kept their energy within 0.05 eV. The other four differed by 0.3 to 0.5 eV (20 to 35% of r²SCAN's mean gap), two each way, so a search can miss a lower form. In cells four times as large, relaxed again in r²SCAN at the lower cutoff and with no new search, 55 formation energies moved by 0.13 eV, and 39 levels by 0.12 (root mean squares; both about 9% of that gap). Those of charged added O, of two holes and of two trapped electrons moved by up to 0.5. At the same structures, 16 r²SCAN levels differed in VASP by 0.04 eV, and 47 formation energies by 0.08 (root mean squares; 3 and 6% of that gap). From each method's conduction edge, 27 two-electron levels of added O, and of N, F or Cl in an O's place, lay on average 0.60 eV higher in r²SCAN than in the RPA with G₀W₀'s edge, and 0.42 higher in HSE06 (20 and 14% of G₀W₀'s gap). DD-PBE0's and HISS's differed from the RPA's by 2 and 4% of it (root mean squares).", "lab_check": "No energy or level of this defect in an amorphous film was compared with a measurement, so those and their trends with composition are unchecked. We found no sound measured energy of a peroxide of In, Ga or Zn. In crystals, the enthalpies of making Li₂O₂, SrO₂ and BaO₂ from their metals' oxides and O₂ were compared with measured ones, at 298 K and with r²SCAN's harmonic modes. HSE06's were too high by 0.29 eV for each added O (a root mean square; 49% of their size), which misses our bar of 0.2 eV, DD-PBE0's by 49%, HISS's by 41% and r²SCAN's by 27%. HSE06's changes between metals were off by 17% of the measured changes, within our bar of 50%. HSE06's gap of amorphous InGaZnO₄ is 21% under measured ones, and DD-PBE0's and HISS's are 8 to 9% over.", "cell": {"atoms": "In36 Ga18 Zn18 O99", "side_Å": 13.01, "film's_density_g/cm³": 6.1}, "site": "cell 2, site 152, an O that was chosen at random, apart from its cell's others", "cell's_gap_eV": {"r²SCAN": 1.25, "HSE06": 2.3, "DD-PBE0": 3.16, "HISS": 3.23, "HSE06, relaxed": 2.42}, "calculated_static_permittivity_in_the_correction": 13.8, "charges": [{"charge": "0", "starting_structures": "45", "it_is": "a peroxide ion", "bonds": ["O–O at 1.469 Å"], "its_anions": [{"atom": "O", "its_metals_(and_how_many_O_each_has)": "In at 2.18 Å (6 O), Ga at 2.19 Å (5 O), In at 2.24 Å (6 O)", "Bader_charge_e": -0.75}, {"atom": "O", "its_metals_(and_how_many_O_each_has)": "In at 2.11 Å (5 O)", "Bader_charge_e": -0.65}], "from_the_chosen_site_Å": 2.66, "film's_change": {"furthest_move": "Ga by 0.45 Å", "bonds_broken": "1 In–O"}, "atoms_within_3.5_Å_xyz": "O -0.61 -0.38 0.16; O 0.61 0.38 -0.16; In 0.12 1.22 -2.03; In -0.26 -1.92 1.65; Ga -2.25 0.55 1.28; O -0.97 1.81 1.70; In -1.57 -1.64 -1.42; O 1.53 -0.66 2.37; Ga -0.36 3.11 0.48; O -1.62 0.07 -2.75; O -3.22 -0.08 -0.10; O 1.42 -2.86 0.47; In 1.97 1.39 2.21; O -0.85 2.91 -1.25; O 0.18 -2.48 -2.19; O -1.80 -2.78 0.38; O -1.91 -0.73 2.64; In 2.97 -1.41 0.86; O 3.29 0.68 0.56", "its_own_atoms'_wavenumbers_cm⁻¹": [910, 482, 413, 386, 271, 185], "highest_filled_Kohn–Sham_level,_where_it's_over_the_valence_edge_and_lies_at_the_defect,_from_the_conduction_edge_eV": {"HSE06, relaxed": -2.23}, "formation_energy_eV": {"r²SCAN": 0.66, "HSE06": 0.87, "DD-PBE0": 0.87, "HISS": 0.82, "HSE06, relaxed": 0.86}, "to_add_for_a_free_energy_eV": {"against": "0.2 bar of O₂"}}, {"charge": "−1", "starting_structures": "10, of which 9 trapped their charge on other atoms", "its_anions": [{"atom": "O", "its_metals_(and_how_many_O_each_has)": "Ga at 1.94 Å (4 O), Ga at 1.98 Å (5 O), In at 2.29 Å (6 O)", "Bader_charge_e": -1.06, "spin": 0.43}], "atoms_with_at_least_0.1_of_the_hole's_spin": [{"atom": "O", "its_metals_(and_how_many_O_each_has)": "Zn at 1.99 Å (4 O), In at 2.08 Å (6 O), In at 2.10 Å (6 O)", "Bader_charge_e": -1.03, "spin": 0.44, "is_the_defect's_own_atom": false}, {"atom": "O", "its_metals_(and_how_many_O_each_has)": "Ga at 1.94 Å (4 O), Ga at 1.98 Å (5 O), In at 2.29 Å (6 O)", "Bader_charge_e": -1.06, "spin": 0.43, "from_the_first_Å": 2.26, "is_the_defect's_own_atom": true}], "from_the_chosen_site_Å": 2.86, "film's_change": {"furthest_move": "O by 0.66 Å", "move_over_0.5_Å": "1 O and 1 Ga", "bonds_broken": "1 Ga–O", "bonds_made": "1 In–O"}, "atoms_within_3.5_Å_xyz": "O 0.00 0.00 0.00; Ga -1.18 -1.33 -0.78; Ga 1.47 -1.24 0.49; O -0.23 0.92 2.05; In -1.25 1.86 0.48; O 0.33 -2.42 -0.57; O 2.52 0.14 1.26; O -2.66 1.01 -0.83; O -2.66 -1.49 0.24; O -1.53 -1.07 -2.59; O -0.33 3.07 -1.07; Zn -1.64 -0.21 2.89; O 2.71 1.15 -1.64; Ga 3.15 1.48 0.09; In 1.68 1.38 2.74", "formation_energy_eV": {"r²SCAN": 0.46, "HSE06": 0.78, "DD-PBE0": 0.43, "HISS": 0.53, "HSE06, relaxed": 0.72}, "of_which_the_images'_correction_in_r²SCAN_eV": 0.09, "the_hole_as_it_relaxed_in_HSE06_directly,_with_that_method's_lengths_and_spins": {"its_anions": [{"atom": "O", "its_metals_(and_how_many_O_each_has)": "Ga at 1.94 Å (4 O), Ga at 1.98 Å (5 O), In at 2.29 Å (6 O)", "spin": 0.47}], "atoms_with_at_least_0.1_of_the_hole's_spin": [{"atom": "O", "its_metals_(and_how_many_O_each_has)": "Ga at 1.94 Å (4 O), Ga at 1.98 Å (5 O), In at 2.29 Å (6 O)", "spin": 0.47, "is_the_defect's_own_atom": true}, {"atom": "O", "its_metals_(and_how_many_O_each_has)": "Zn at 2.00 Å (4 O), In at 2.08 Å (6 O), In at 2.09 Å (6 O)", "spin": 0.45, "from_the_first_Å": 2.2, "is_the_defect's_own_atom": false}], "from_the_chosen_site_Å": 2.86, "from_the_other_charges'_forms_Å": {"0": 4.0, "−2": 0.1}, "film's_change": {"furthest_move": "O by 0.60 Å", "move_over_0.5_Å": "1 O and 1 Ga", "bonds_broken": "1 Ga–O"}, "formation_energy_eV": {"HSE06, relaxed": 0.72}}}, {"charge": "−2", "starting_structures": "39", "it_is": "an oxide ion", "its_anions": [{"atom": "O", "its_metals_(and_how_many_O_each_has)": "Ga at 1.86 Å (4 O), Ga at 1.93 Å (5 O), In at 2.16 Å (6 O)", "Bader_charge_e": -1.32}], "from_the_chosen_site_Å": 2.91, "film's_change": {"furthest_move": "O by 1.05 Å", "move_over_0.5_Å": "3 O and 1 Ga", "bonds_broken": "1 Ga–O", "bonds_made": "2 In–O"}, "atoms_within_3.5_Å_xyz": "O 0.00 0.00 0.00; Ga -1.09 -1.24 -0.85; Ga 1.47 -1.19 0.40; In -1.05 1.82 0.49; O 0.37 -2.43 -0.65; O -0.23 1.35 2.41; O 2.54 0.20 1.17; O -2.53 1.05 -0.87; O -2.65 -1.53 0.05; Zn -1.46 -0.17 2.80; O -1.46 -1.05 -2.68; O -0.21 3.07 -1.12", "its_own_atoms'_wavenumbers_cm⁻¹": [612, 532, 229], "formation_energy_eV": {"r²SCAN": -0.66, "HSE06": -0.7, "DD-PBE0": -1.44, "HISS": -1.53, "HSE06, relaxed": -0.8}, "of_which_the_images'_correction_in_r²SCAN_eV": 0.37, "to_add_for_a_free_energy_eV": {"against": "0.2 bar of O₂", "100 °C": 0.39}}], "between_the_charges'_forms_in_r²SCAN_Å": {"0 and −1": 4.0, "0 and −2": 4.0, "−1 and −2": 0.1}, "levels_from_the_conduction_edge_eV": {"(0/−2)": {"r²SCAN": -0.66, "HSE06": -0.79, "DD-PBE0": -1.15, "HISS": -1.18, "HSE06, relaxed": -0.83}, "(0/−1)": {"r²SCAN": -0.2, "HSE06": -0.09, "DD-PBE0": -0.44, "HISS": -0.29, "HSE06, relaxed": -0.14}, "(−1/−2)": {"r²SCAN": -1.12, "HSE06": -1.48, "DD-PBE0": -1.87, "HISS": -2.06, "HSE06, relaxed": -1.52}}, "those_levels_over_the_valence_edge_eV": {"(0/−2)": {"r²SCAN": 0.59, "HSE06": 1.51, "DD-PBE0": 2.0, "HISS": 2.06, "HSE06, relaxed": 1.59}, "(0/−1)": {"r²SCAN": 1.05, "HSE06": 2.21, "DD-PBE0": 2.72, "HISS": 2.94, "HSE06, relaxed": 2.28}, "(−1/−2)": {"r²SCAN": 0.13, "HSE06": 0.82, "DD-PBE0": 1.28, "HISS": 1.17, "HSE06, relaxed": 0.9}}, "correlation_energy_U,_the_second_electron's_level_less_the_first's_eV": {"r²SCAN": -0.92, "HSE06": -1.39, "DD-PBE0": -1.44, "HISS": -1.77, "HSE06, relaxed": -1.38}, "stablest_of_these_charges_at_the_conduction_edge,_before_any_hop": {"r²SCAN": "−2", "HSE06": "−2", "DD-PBE0": "−2", "HISS": "−2", "HSE06, relaxed": "−2"}, "those_methods_agree_on_it": true, "notes": ["At charge −1, r²SCAN's search also reached a form that is 0.15 eV lower, but isn't counted, as it traps its charge on other atoms."], "note_on_the_runs": "A run of rough relaxations has up to four, with the time of all and the steps of the longest.", "run_times": ["rough r²SCAN relaxations of a search, in our DFT code, 35 runs (171 to 172 atoms): 214 to 2,080 s each on 4 vCPUs (AMD EPYC, Intel Xeon).", "relaxations with a learned potential, and not DFT, 2 runs (172 atoms): 8 s each on one shared H100.", "r²SCAN relaxation and single point, in our DFT code, 4 runs (171 to 172 atoms): 267 to 607 s each on 8 vCPUs (AMD EPYC, Intel Xeon).", "single points in HSE06, DD-PBE0, HISS, with the search for lower states, in our DFT code, 3 runs (171 to 172 atoms): 47 to 49 s each on one H100.", "HSE06 relaxation and single point, in our DFT code, 3 runs (172 atoms): 26 to 63 s each on one H100.", "r²SCAN force constants by finite differences, in our DFT code, 3 runs (171 to 172 atoms): 304 to 685 s each on 8 vCPUs (AMD EPYC, Intel Xeon).", "rough r²SCAN relaxations of a search, in our DFT code, 2 runs (171 to 172 atoms): 37 to 182 s each on 8 vCPUs (AMD EPYC, Intel Xeon).", "single points in HSE06, DD-PBE0, HISS, with the search for lower states, in our DFT code (172 atoms): 3,446 s on 16 vCPUs (AMD EPYC).", "HSE06 relaxation and single point, in our DFT code (172 atoms): 1,461 s on 16 vCPUs (AMD EPYC).", "the molecule O₂ in each method, in our DFT code (2 atoms): 291 s on 8 vCPUs (AMD EPYC).", "HSE06 relaxation and single point, in our DFT code (171 atoms): 21 s on one H200.", "single points in r²SCAN, HSE06, DD-PBE0, HISS, with the search for lower states, in our DFT code (171 atoms): 126 s on one H200.", "single points in HSE06, with the search for lower states, in our DFT code (171 atoms): 46 s on one H200."]}